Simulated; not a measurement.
{"material": "amorphous Y₆₄Zr₃₆ oxide", "family": "amorphous high-κ oxides", "design": {"base": "Y", "second": "Zr", "second_percent": 36, "third": null, "third_percent": 0, "fourth": null, "fourth_percent": 0, "nitrogen": 0}, "nominal_atomic_percent": {"O": 62.69, "Y": 23.88, "Zr": 13.43}, "method": "One cell of this glass, which learned potentials quenched from the melt and DFT then relaxed. One cell's values scatter about the glass's. Springs kept the hot anions from pairing. So fast a quench leaves more disorder than a real glass has, and the composition may really crystallise or unmix. VASP then calculated the cells in r²SCAN+rVV10 at one k-point, without spin. A cell counts as relaxed if no force is over 0.15 eV/Å. A learned potential proposes how the ions follow a strain or a field, and directions in which it slides are pinned. That can leave one cell's modulus a fifth too high. The moduli are Voigt's averages, an upper bound. Neighbours are counted within 1.32 times the cation's usual distance to its three nearest anions, and their means are over the cations. The mean bond length averages each kind of bond's median. The formation energy is from the elements' crystals and molecules, whose runs had their own cutoff and k-meshes, with no correction. The electrons' responses are plain r²SCAN's. The spectrum is of independent electrons on a finer mesh, with the empty bands raised by HSE06's shift. Tauc's line is fitted where α is 30,000 to 200,000 per cm, and no gap is given where it ends well below the cells' lowest transitions. The index is at 633 nm, from ε∞ in a finite field, with that spectrum's dispersion.", "check_against_measurements": {"summary": "Against measurements on dense films and bulk glasses of oxides and oxynitrides, this method's mean error, and its root-mean-square error in a change, were: density 1% low and 5% (45 cases); Young's modulus 18% low and 21% (29 cases); index 1% high and 3% (34 cases); dielectric constant κ 3% low and 37% (76 cases); Tauc gap 13% low and 23% (31 cases, and 1 with no value). Over amorphous materials of all sorts, they were 1% high and 2% for 50 bond lengths, and 1% high and 13% for 53 coordination numbers. No formation energy or thermal conductivity was compared.", "properties": {"density": {"bar": "met", "least_change_taken_as_resolved": "12%"}, "Young's modulus": {"bar": "missed, with an error in a change of 21% (23% among films), against a bar of 11% and 64% for predicting no change", "least_change_taken_as_resolved": "26%"}, "refractive index": {"bar": "missed, with an error in a change of 4.1% among films, against a bar of 3.5% and 19% for predicting no change", "least_change_taken_as_resolved": "7%"}, "dielectric constant κ": {"bar": "missed, with an error in a change of 37% (45% among films), against a bar of 15% and 90% for predicting no change", "least_change_taken_as_resolved": "57%"}, "Tauc gap": {"bar": "missed, with an error in a change of 23%, against a bar of 9% and 39% for predicting no change", "least_change_taken_as_resolved": "26%"}, "mean bond length": {"bar": "missed, with an error in a change of 2.7% among films, against a bar of 2% and 22% for predicting no change", "least_change_taken_as_resolved": "4%"}, "mean coordination number": {"bar": "missed, with an error in a change of 13% (15% among films), against a bar of 10% and 69% for predicting no change", "least_change_taken_as_resolved": "17%"}}}, "known_limit": "In the comparison with measurements, five of nine films with much La or Zr had a calculated κ of 1.6 to 1.8 times the measured one, though two of LaLuO₃ had a third too little. So a rise in κ that comes from adding either may not be real.", "atoms_in_the_cell": {"O": 64, "Y": 24, "Zr": 14}, "density_g_per_cm3": 5.251, "youngs_modulus_gpa": 133.357, "mean_coordination": 6.237, "mean_bond_length_angstrom": 2.224, "formation_energy_ev_per_atom": -3.784, "static_dielectric_constant": 20.135, "refractive_index": 2.056, "tauc_gap_ev": 5.205, "bulk_modulus_gpa": 118.049, "shear_modulus_gpa": 50.833, "electronic_dielectric_constant": 4.097, "hse06_gap_between_levels_at_gamma_ev": 4.852, "failures": [], "structure_from_the_learned_potential": {"cubic_cell_side_angstrom": 11.224, "positions_angstrom": {"O": [[8.945, 6.668, 0.237], [0.282, 2.477, 10.878], [2.207, 1.406, 8.232], [2.245, 10.213, 10.852], [10.131, 11.187, 7.766], [0.288, 10.442, 4.999], [8.818, 9.751, 5.488], [10.504, 4.927, 5.098], [8.171, 9.413, 11.104], [4.401, 10.888, 0.682], [5.852, 9.527, 4.569], [1.388, 4.153, 8.392], [3.548, 6.61, 0.159], [4.55, 10.353, 9.074], [3.151, 7.68, 5.541], [2.562, 4.864, 5.868], [7.568, 3.44, 4.842], [11.175, 7.55, 5.624], [2.543, 1.5, 1.051], [3.115, 3.778, 10.777], [2.894, 8.478, 2.343], [7.612, 1.812, 0.585], [1.567, 2.434, 5.732], [4.886, 4.503, 4.701], [9.876, 8.715, 8.777], [0.632, 6.949, 3.239], [1.535, 9.693, 7.38], [9.95, 2.658, 6.651], [3.982, 5.413, 8.043], [2.941, 4.715, 2.132], [6.211, 4.927, 6.816], [9.645, 3.002, 2.083], [6.39, 0.981, 5.927], [5.432, 7.554, 7.253], [9.369, 8.462, 2.919], [6.257, 3.78, 2.183], [0.283, 7.956, 0.205], [7.357, 10.744, 8.084], [8.308, 6.555, 5.235], [8.98, 11.026, 1.962], [3.037, 10.693, 4.065], [6.193, 4.51, 10.117], [4.661, 2.476, 7.583], [5.715, 6.92, 4.644], [6.057, 6.493, 1.852], [0.235, 10.061, 2.354], [0.391, 5.085, 0.64], [9.3, 1.131, 4.35], [6.111, 0.642, 2.921], [2.959, 8.024, 9.232], [7.939, 6.388, 8.191], [10.558, 10.555, 10.791], [5.714, 1.372, 9.921], [4.161, 10.951, 6.558], [10.175, 4.934, 7.99], [9.019, 1.377, 9.68], [7.375, 2.619, 7.828], [0.677, 6.872, 8.665], [4.238, 2.051, 4.882], [1.112, 2.885, 2.953], [8.932, 5.548, 2.708], [9.071, 3.992, 10.415], [5.971, 9.004, 1.36], [5.985, 7.476, 10.151]], "Y": [[3.673, 8.956, 7.442], [3.373, 0.923, 10.323], [8.556, 4.666, 6.602], [2.361, 10.739, 1.831], [6.833, 5.317, 3.624], [1.983, 0.289, 6.16], [1.774, 6.679, 1.48], [0.971, 9.056, 9.568], [2.493, 5.813, 9.562], [7.63, 2.215, 2.853], [0.641, 5.721, 6.732], [10.681, 2.92, 8.806], [10.625, 9.307, 6.756], [8.585, 0.988, 6.526], [4.794, 4.765, 0.803], [10.778, 2.834, 4.505], [9.862, 1.326, 0.532], [4.948, 8.189, 3.086], [2.895, 3.56, 4.052], [7.07, 8.254, 5.867], [6.506, 11.109, 0.895], [1.597, 8.626, 4.28], [9.793, 6.559, 9.371], [4.148, 8.858, 10.852]], "Zr": [[5.815, 3.036, 5.952], [9.987, 6.692, 4.021], [9.783, 10.446, 3.768], [6.055, 5.991, 8.651], [10.111, 9.138, 1.02], [1.658, 3.283, 0.944], [4.368, 6.038, 5.998], [4.981, 0.134, 4.542], [5.576, 0.518, 7.982], [7.138, 7.608, 0.49], [9.006, 10.507, 9.321], [2.72, 3.139, 7.374], [7.299, 2.735, 9.927], [9.678, 4.727, 0.988]]}}, "structure_relaxed_by_dft": {"cubic_cell_side_angstrom": 11.193, "positions_angstrom": {"O": [[9.06, 6.918, 0.356], [0.261, 2.496, 10.794], [1.967, 1.506, 8.18], [2.243, 10.24, 10.762], [10.19, 0.02, 7.783], [0.282, 10.436, 4.984], [8.798, 9.771, 5.507], [10.446, 4.903, 5.094], [8.081, 9.461, 11.026], [4.368, 10.868, 0.677], [5.824, 9.515, 4.62], [1.43, 4.16, 8.335], [3.544, 6.582, 0.137], [4.559, 10.304, 9.051], [3.176, 7.678, 5.471], [2.538, 4.871, 5.823], [7.534, 3.413, 4.832], [11.159, 7.533, 5.619], [2.49, 1.492, 1.029], [3.125, 3.724, 10.72], [2.897, 8.456, 2.316], [7.627, 1.82, 0.593], [1.538, 2.462, 5.672], [4.87, 4.485, 4.707], [9.825, 8.676, 8.752], [0.589, 6.92, 3.212], [1.544, 9.675, 7.327], [9.933, 2.588, 6.549], [3.953, 5.377, 7.998], [2.933, 4.714, 2.1], [6.2, 4.909, 6.807], [9.645, 3.007, 2.103], [6.373, 0.971, 5.925], [5.416, 7.53, 7.261], [9.295, 8.437, 2.947], [6.195, 3.762, 2.196], [0.39, 7.975, 0.212], [7.37, 10.667, 8.017], [8.292, 6.547, 5.301], [8.979, 10.953, 1.913], [3.025, 10.669, 4.034], [6.093, 4.461, 10.062], [4.615, 2.409, 7.621], [5.728, 6.916, 4.652], [6.042, 6.483, 1.853], [0.236, 9.957, 2.373], [0.407, 5.107, 0.549], [9.239, 1.115, 4.282], [6.09, 0.635, 2.918], [2.933, 7.997, 9.186], [7.944, 6.298, 8.237], [10.523, 10.499, 10.771], [5.762, 1.331, 9.917], [4.128, 10.946, 6.558], [10.178, 4.755, 8.043], [9.032, 1.42, 9.644], [7.354, 2.623, 7.786], [0.646, 6.845, 8.626], [4.197, 2.055, 4.939], [1.102, 2.902, 2.897], [8.864, 5.553, 2.738], [8.831, 4.19, 10.574], [5.958, 9.003, 1.382], [5.966, 7.436, 10.143]], "Y": [[3.665, 8.941, 7.405], [3.382, 0.965, 10.296], [8.561, 4.582, 6.637], [2.33, 10.69, 1.787], [6.8, 5.3, 3.642], [1.958, 0.315, 6.103], [1.783, 6.663, 1.48], [0.958, 9.049, 9.53], [2.463, 5.795, 9.536], [7.599, 2.213, 2.839], [0.606, 5.662, 6.732], [10.939, 2.536, 8.573], [10.6, 9.287, 6.746], [8.569, 0.923, 6.455], [4.792, 4.761, 0.786], [10.72, 2.822, 4.434], [9.859, 1.322, 0.525], [4.933, 8.189, 3.115], [2.887, 3.557, 4.013], [7.065, 8.257, 5.911], [6.48, 11.1, 0.856], [1.579, 8.613, 4.25], [9.796, 6.417, 9.404], [4.13, 8.828, 10.81]], "Zr": [[5.815, 3.025, 5.976], [9.935, 6.685, 4.062], [9.759, 10.402, 3.726], [6.034, 5.963, 8.641], [10.051, 9.026, 1.001], [1.647, 3.298, 0.9], [4.359, 6.032, 5.981], [4.958, 0.148, 4.54], [5.594, 0.494, 7.977], [7.118, 7.618, 0.514], [8.982, 10.462, 9.312], [2.75, 3.184, 7.295], [7.321, 2.758, 9.909], [9.671, 4.759, 1.061]]}}, "run_times": ["melt and quench on the learned potential PET-MAD-S 1.6 (with VASP's single points, to correct its pressure), 6 runs (99 to 102 atoms): 6,467 to 18,135 s each on 4 vCPUs (AMD EPYC).", "r²SCAN+rVV10 relaxation in VASP, 6 runs (99 to 102 atoms): 412 to 1,031 s each on 16 vCPUs (AMD EPYC, Intel Xeon).", "r²SCAN response to a field in VASP, 4 runs (99 to 102 atoms): 1,726 to 3,500 s each on 16 vCPUs (AMD EPYC).", "r²SCAN+rVV10 force constants in VASP, 4 runs (99 to 102 atoms): 616 to 1,009 s each on 16 vCPUs (AMD EPYC).", "r²SCAN+rVV10 elastic constants in VASP, 5 runs (99 to 102 atoms): 948 to 1,249 s each on 16 vCPUs (AMD EPYC).", "HSE06 levels in VASP, 4 runs (99 to 102 atoms): 223 to 540 s each on 16 vCPUs (AMD EPYC, Intel Xeon).", "r²SCAN optical spectrum in VASP, 4 runs (99 to 102 atoms): 659 to 1,507 s each on 16 vCPUs (AMD EPYC).", "r²SCAN+rVV10 elastic constants in VASP, with no result: 1,279 s on 16 vCPUs (AMD EPYC)."]}